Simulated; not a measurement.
{"formula": "BaAgP3O9", "space_group": "P2_12_12_1", "property": "vacancy", "of": {"defect": "O vacancy", "site": ["O", "4a", 0.1633, 0.0587, 0.1796], "charge": 0}, "method": {"name": "r²SCAN supercell, relaxed in a fixed cell", "program": "dft", "known_error": "In 25 pure metals the vacancy's energy was 0.3 eV from the measured one on average and up to 1.1 eV off, and O's in twelve oxides 0.8 eV and up to 1.9; no alloy or metallic compound was checked, and of magnetic compounds only two oxides, whose O vacancies were 0.3 and 0.9 eV too high."}, "notes": ["It is in a supercell of 112 atoms that repeats every 11.8 Å.", "In the compound the chemical potential of O is at most its element's, and wherever it is lower, the vacancy costs less by as much.", "Only the neutral defect was calculated, though in a crystal with a gap a charged one may cost less.", "An element's sites are numbered in the order in which the structure lists them.", "The remaining notes are on the crystal's structure and ground state.", "r²SCAN puts Cu's and Ag's filled d levels too high, so such a compound's gap is typically 0.8 to 1.5 eV too narrow, and can close."], "values": {"formation_energy_with_its_atom_put_in_its_element_eV": 3.85, "the_same_with_no_atom_moved_eV": 4.48, "element_as": "O₂ molecules", "change_of_net_moment_muB": 0.0}, "structure": {"cell": {"a": 5.91, "b": 11.113, "c": 12.358}, "sites": [["Ag", "4a", 0.1029, 0.0166, 0.3665], ["Ba", "4a", 0.0958, 0.3904, 0.4187], ["P", "4a", 0.0896, 0.2956, 0.6854], ["P", "4a", 0.1055, 0.6537, 0.6432], ["P", "4a", 0.1113, 0.9138, 0.6317], ["O", "4a", -0.0075, 0.0627, 0.9308], ["O", "4a", 0.0139, 1.001, 0.5526], ["O", "4a", 0.0837, 0.1797, 0.763], ["O", "4a", 0.0766, 0.4021, 0.7732], ["O", "4a", 0.1062, 0.7815, 0.5806], ["O", "4a", 0.1154, 0.7979, 0.886], ["O", "4a", 0.1633, 0.0587, 0.1796], ["O", "4a", 0.1733, 0.3673, 0.1978], ["O", "4a", 0.1886, 0.6994, 0.1287]], "relaxed_in": "r²SCAN", "starting_structure": "a measured one from the Crystallography Open Database"}, "ground_state": {"method": "r²SCAN", "program": "dft", "energy_above_hull_meV_per_atom": 0, "magnetic_order": "none"}, "notes_on_the_results": {"notes": ["Of the sites that DFT relaxed, the cheapest is O7.", "Relaxing moves the nearest atom, P, by 0.27 Å inwards. The distances that shorten by 0.4 Å or more, to under 3.6 Å, are 1 Ag–P from 3.45 to 2.38 Å, 1 Ag–Ba from 3.97 to 3.43 Å, 1 Ba–O from 3.66 to 3.25 Å, 1 Ag–P from 3.74 to 3.32 Å, 1 Ag–O from 3.67 to 3.08 Å and 2 Ag–O from 4.51 to 3.48 Å. One further Ag atom moves by 1.1 Å.", "The crystal's gap in r²SCAN is 3.73 eV, and the vacancy leaves no level deep in it, and no free electrons or holes. Its filled levels lie in the valence band or near it, so any electrons that it frees lie that low, which doesn't rule out a deep donor.", "A learned potential (PET-OMat) gave DFT its first guesses, and found no other low minimum by pushing the atoms around this vacancy. From the undistorted crystal, DFT reached the same energy. Also relaxed: O8, at the same energy (its largest move is Ag's 0.92 Å and its shortest new contact is Ag–P at 2.42 Å); O2, 0.18 eV higher (its largest move is Ag's 0.83 Å and its shortest new contact is Ag–P at 2.46 Å); O9, 0.21 eV higher (its largest move is Ag's 1.11 Å and its shortest new contact is Ag–P at 2.42 Å); O1, 0.29 eV higher; O5, 0.38 eV higher; O6 from its first guess, 0.40 eV higher; O4, 0.41 eV higher; O3, 0.44 eV higher; O6 from the undistorted crystal, 0.45 eV higher."]}, "run_times": {"this_property": ["The learned potential PET-OMat, relaxations of a supercell with a vacancy (111 atoms, 9 defect positions): 7.5 min on 16 vCPUs (AMD EPYC).", "r²SCAN relaxation in a fixed cell, 19 runs (6 k-points): from 40 s (112 atoms, 9 steps) to 1.9 min (111 atoms, 16 steps) on 16 vCPUs, summing to 22 min.", "r²SCAN single point, 48 runs: from 21 s (111 atoms, 6 k-points) to 2.1 min (111 atoms, 3×3×3 k-mesh) on 16 vCPUs, summing to 43 min.", "r²SCAN single point (56 atoms, 12 k-points): 37 s on 4 vCPUs (Intel Xeon).", "Together these used 19 vCPU-hours.", "Its runs, timed or not, include those on the perfect crystal, but not any shared ones behind its element's energy."]}}